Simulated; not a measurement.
{"material": "amorphous SiO₂/largely crystalline HfO₂ with an oxide layer of 50% Sr and 50% Ti", "family": "dipole layers between amorphous silica and largely crystalline hafnia", "design": {"dopant": "Sr", "codopant": "Ti", "share": 50}, "added_cations_1e14_per_cm2": {"Sr": 3.63, "Ti": 3.63}, "method": "Learned potentials made this structure. NEP89 quenched the two films, and PET-MAD relaxed them, and then, with every mass set to 25 u, melted the middle of the stack at 5000 K, held it at 3200 K for 4.5 ps, cooled it to 1400 K in 9 ps and then to 100 K, and relaxed it. r²SCAN at 500 eV (PAW, Γ point, dipole correction) then relaxed it for up to 12 steps, towards 0.12 eV/Å. Atoms tagged 0 stayed where the potentials put them, and those tagged 2 moved as one body. The undoped stacks' and crystalline oxides' values were calculated beforehand in the DFT code, with the same PAW files. A threshold shift is the vacuum step of a blank, which is the same stack with a layer of HfO₂, less this stack's.", "check_against_measurements": "This method missed its check: for six elements, differences between mean shifts were 0.32 V off, where 0.25 was allowed and predicting no change gives 0.44. That supports a large change's direction, and not its size. The other quantities are unchecked. Measured with Sr alone, in other stacks: the most negative of five caps of unknown dose (Kirsch et al., Applied Physics Letters, 2008), whose shifts were 0.25 to 0.6 V in size (Sivasubramani et al., VLSI Symposium 2007). Measured with Ti alone, in other stacks: about +0.25 V for 1 nm of its oxide (Maeng et al., Applied Physics Letters 96, 082905, 2010).", "limits": "There is no silicon channel, gate metal or fixed charge, and the layer was put at the interface by hand. The potentials have no explicit long-range electrostatics. PET-MAD's energies favour large dipoles more than r²SCAN's do, so it probably exaggerates differences between layers. The slab's free faces can set its gap. The melt's height is fixed by an assumed volume for each oxide, which the added thickness mostly repeats.", "note": "This is one small glass. Its step scatters from glass to glass by 0.6 to 1.2 V, depending on the layer, so only the mean of many is a prediction. A state's shares are as the DFT code divides it among the atoms, and another division would give other shares.", "zero_of_the_shifts": "The blank only adds HfO₂ to HfO₂, which should shift nothing, yet its vacuum step lies 0.26 ± 0.05 V from that of the stack with no layer, for an unknown cause. So the zero of these shifts is unsure by about that much, and those from the blank were mostly more negative than the measured ones.", "threshold_shift_of_all_cells_V": {"mean": -0.597, "standard_error": 0.075, "cells": 128, "mean_from_the_stack_with_no_layer": -0.332}, "r2SCAN": {"vacuum_step_hafnia_less_silica_eV": -0.831, "slab_gap_eV": 3.492, "highest_filled_state_shares": {"Si": 0.01, "O": 0.95, "Hf": 0.02, "Ti": 0.02, "Sr": 0.0}, "lowest_empty_state_shares": {"Si": 0.01, "O": 0.22, "Hf": 0.02, "Ti": 0.74, "Sr": 0.01}, "threshold_shift_V": -1.035, "largest_force_left_eV_per_angstrom": 0.106, "dopants": {"Sr": {"effective_coordination_number": 5.86, "oxygen_bond_angstrom": 2.596, "share_of_its_oxygens_on_Si": 0.59, "share_of_its_oxygens_on_Hf": 0.41}, "Ti": {"effective_coordination_number": 4.19, "oxygen_bond_angstrom": 1.864, "share_of_its_oxygens_on_Si": 0.29, "share_of_its_oxygens_on_Hf": 0.59}}, "Si_O_Si_bridges": 41, "oxygens_on_one_Si": 14, "O_O_bonds": 0}, "structure_from_the_learned_potentials": {"cell_angstrom": [10.5, 10.5, 29.0], "elements": "Si O O O O Si O Si O O O O O O O O Si O O O O Si Si O Si Si Si Si O O O O O O O O O Si O O O Si Si O O O Si O Si Si Si Si O O Si O O O O O O O Si Si O O Si Si O Si O O O O O O O Hf O O O O O O Hf Hf Hf Hf Hf Hf Hf O O Hf Hf Hf Hf Hf Hf Hf Hf Hf Hf O O O O O Hf O O O Hf O O Hf O O O O O O O O O O O O O Hf O O Hf O O O O O Hf O O O O O O Ti O Ti O O Sr O O O Sr Ti Ti O Sr Sr O O O O", "tags": "00000110011001011111111110001000100000011011111001110100100101001111111022111212111212111222212111111221221221112122111222122212221122221112211211111111111111111111", "positions_angstrom": [[9.438, 1.567, 7.351], [3.667, 6.087, 7.51], [10.252, 8.343, 5.73], [7.912, 2.169, 7.503], [0.241, 3.894, 8.632], [9.786, 8.088, 12.587], [8.854, 9.403, 12.423], [0.986, 3.529, 7.258], [6.335, 0.138, 7.265], [6.907, 5.72, 11.445], [2.944, 8.518, 12.297], [3.45, 8.221, 9.033], [4.907, 9.695, 5.373], [1.651, 2.189, 10.446], [9.073, 8.654, 8.229], [0.82, 3.37, 12.774], [10.47, 4.707, 12.416], [7.645, 0.835, 11.11], [0.246, 5.016, 10.832], [0.712, 6.01, 12.97], [0.508, 8.362, 13.667], [6.299, 7.032, 10.748], [8.838, 0.459, 12.143], [8.708, 7.086, 13.274], [9.816, 4.792, 9.545], [6.342, 1.71, 7.62], [2.511, 9.424, 8.443], [1.383, 8.343, 5.934], [6.307, 8.994, 14.038], [2.467, 2.821, 7.381], [5.47, 8.047, 7.314], [5.261, 2.635, 6.804], [6.64, 3.177, 11.565], [9.355, 0.16, 6.57], [1.267, 4.969, 6.584], [10.402, 2.577, 6.495], [9.43, 6.233, 8.97], [3.481, 10.419, 5.785], [10.253, 1.352, 8.744], [1.677, 10.227, 9.576], [5.307, 6.507, 9.523], [2.72, 5.62, 6.264], [4.372, 1.636, 13.199], [8.459, 4.057, 10.002], [6.002, 1.828, 9.249], [5.426, 7.895, 11.74], [2.137, 2.996, 11.776], [7.583, 8.795, 5.985], [6.082, 9.27, 6.45], [6.334, 1.754, 10.849], [9.87, 5.473, 16.433], [9.061, 7.7, 9.572], [2.229, 6.995, 5.5], [8.66, 9.445, 15.31], [9.071, 9.065, 6.641], [2.196, 9.582, 5.215], [4.827, 2.769, 14.22], [1.453, 8.596, 7.54], [3.56, 4.339, 5.597], [7.532, 7.835, 10.066], [3.37, 10.364, 7.425], [10.07, 7.835, 10.903], [4.518, 7.212, 8.322], [3.714, 2.834, 6.284], [10.237, 0.748, 11.331], [8.879, 4.363, 12.58], [8.223, 0.502, 15.165], [7.71, 4.348, 11.43], [2.802, 1.93, 12.831], [0.683, 0.976, 10.028], [5.094, 1.228, 11.764], [3.457, 1.497, 5.354], [0.261, 9.783, 21.759], [3.765, 2.009, 21.967], [3.444, 3.307, 17.932], [0.394, 3.159, 18.23], [4.519, 5.919, 17.067], [7.264, 0.537, 23.348], [2.126, 5.768, 19.38], [7.26, 9.783, 21.76], [9.142, 5.94, 19.962], [5.492, 3.381, 20.198], [2.014, 3.338, 20.182], [5.512, 6.944, 23.778], [5.2, 9.903, 15.694], [3.763, 0.535, 23.346], [0.262, 9.95, 19.69], [7.268, 10.069, 19.702], [7.575, 7.69, 14.786], [2.012, 8.374, 22.243], [9.012, 3.127, 22.263], [9.01, 4.501, 23.732], [2.013, 1.687, 23.783], [7.147, 4.561, 19.64], [5.512, 8.374, 22.243], [5.632, 7.307, 18.372], [8.995, 2.436, 17.939], [3.8, 4.411, 19.627], [8.921, 7.319, 18.52], [1.855, 7.426, 18.284], [3.982, 10.008, 19.321], [7.261, 5.793, 23.358], [3.761, 5.794, 23.357], [9.049, 0.654, 19.137], [9.011, 6.943, 23.778], [5.51, 9.748, 23.71], [5.545, 8.617, 20.068], [2.01, 4.501, 23.732], [5.513, 3.126, 22.264], [3.11, 5.924, 14.503], [1.665, 7.661, 16.221], [2.02, 0.551, 19.185], [0.262, 5.793, 23.356], [0.605, 5.314, 15.4], [3.76, 4.534, 21.778], [0.263, 0.537, 23.346], [7.302, 6.069, 18.23], [9.081, 8.694, 20.165], [5.301, 5.802, 19.694], [0.261, 4.535, 21.776], [5.512, 4.502, 23.732], [7.262, 4.536, 21.777], [3.698, 8.153, 18.358], [0.262, 2.012, 21.968], [9.015, 9.746, 23.711], [2.011, 6.943, 23.776], [8.948, 6.827, 16.261], [3.762, 7.257, 21.961], [0.261, 7.257, 21.96], [9.012, 8.372, 22.243], [7.362, 8.674, 18.285], [9.015, 3.394, 20.015], [2.014, 3.126, 22.263], [9.013, 1.686, 23.785], [7.262, 7.256, 21.96], [7.264, 2.011, 21.969], [6.219, 6.042, 14.767], [5.634, 0.601, 19.55], [0.286, 4.648, 19.684], [5.515, 1.686, 23.785], [2.013, 9.748, 23.711], [7.191, 3.192, 18.124], [1.801, 8.575, 20.064], [3.757, 9.782, 21.758], [6.689, 0.818, 15.598], [4.429, 8.9, 13.022], [9.152, 1.296, 16.258], [2.038, 2.174, 18.122], [0.071, 5.934, 17.899], [9.025, 4.119, 16.534], [0.627, 9.9, 15.721], [4.258, 10.423, 17.356], [3.93, 8.359, 14.788], [1.753, 1.584, 16.502], [2.46, 6.514, 11.101], [4.661, 6.681, 15.463], [1.513, 6.804, 14.602], [0.135, 8.704, 18.098], [2.455, 3.486, 14.998], [6.528, 3.689, 15.734], [4.278, 0.183, 13.95], [3.001, 4.268, 11.482], [5.86, 8.052, 16.388], [8.626, 1.112, 13.645]]}, "structure_after_r2SCAN": {"cell_angstrom": [10.5, 10.5, 29.0], "elements": "Si O O O O Si O Si O O O O O O O O Si O O O O Si Si O Si Si Si Si O O O O O O O O O Si O O O Si Si O O O Si O Si Si Si Si O O Si O O O O O O O Si Si O O Si Si O Si O O O O O O O Hf O O O O O O Hf Hf Hf Hf Hf Hf Hf O O Hf Hf Hf Hf Hf Hf Hf Hf Hf Hf O O O O O Hf O O O Hf O O Hf O O O O O O O O O O O O O Hf O O Hf O O O O O Hf O O O O O O Ti O Ti O O Sr O O O Sr Ti Ti O Sr Sr O O O O", "tags": "00000110011001011111111110001000100000011011111001110100100101001111111022111212111212111222212111111221221221112122111222122212221122221112211211111111111111111111", "positions_angstrom": [[9.438, 1.567, 7.351], [3.667, 6.087, 7.51], [10.252, 8.343, 5.73], [7.912, 2.169, 7.503], [0.241, 3.894, 8.632], [9.94, 7.995, 12.457], [9.051, 9.373, 12.366], [0.986, 3.529, 7.258], [6.335, 0.138, 7.265], [6.868, 5.612, 11.409], [3.068, 9.096, 11.869], [3.45, 8.221, 9.033], [4.907, 9.695, 5.373], [1.675, 2.26, 10.387], [9.073, 8.654, 8.229], [0.997, 3.57, 12.738], [10.491, 4.776, 12.34], [7.706, 0.692, 10.972], [0.271, 5.004, 10.771], [0.548, 6.234, 12.762], [0.656, 8.415, 13.536], [6.309, 6.954, 10.733], [8.896, 0.406, 12.05], [8.729, 7.098, 13.084], [9.815, 4.794, 9.519], [6.342, 1.71, 7.62], [2.511, 9.424, 8.443], [1.383, 8.343, 5.934], [6.381, 9.191, 13.784], [2.467, 2.821, 7.381], [5.47, 8.047, 7.314], [5.261, 2.635, 6.804], [6.749, 3.048, 11.573], [9.355, 0.16, 6.57], [1.267, 4.969, 6.584], [10.402, 2.577, 6.495], [9.43, 6.233, 8.97], [3.481, 10.419, 5.785], [10.253, 1.352, 8.744], [1.693, 10.272, 9.542], [5.353, 6.478, 9.468], [2.72, 5.62, 6.264], [4.471, 1.755, 13.116], [8.467, 4.034, 9.964], [6.0, 1.804, 9.242], [5.319, 7.736, 11.706], [2.226, 3.15, 11.633], [7.583, 8.795, 5.985], [6.082, 9.27, 6.45], [6.418, 1.659, 10.807], [9.853, 5.418, 16.152], [9.077, 7.699, 9.553], [2.229, 6.995, 5.5], [8.711, 9.425, 15.157], [9.071, 9.065, 6.641], [2.196, 9.582, 5.215], [4.978, 2.915, 14.074], [1.453, 8.596, 7.54], [3.56, 4.339, 5.597], [7.562, 7.792, 10.132], [3.37, 10.364, 7.425], [10.173, 7.875, 10.774], [4.518, 7.212, 8.322], [3.714, 2.834, 6.284], [10.292, 0.833, 11.319], [8.928, 4.342, 12.538], [8.251, 0.479, 15.02], [7.742, 4.282, 11.402], [2.953, 2.129, 12.681], [0.723, 1.023, 10.006], [5.203, 1.104, 11.758], [3.457, 1.497, 5.354], [0.187, 9.673, 21.45], [3.691, 1.9, 21.659], [3.351, 3.297, 17.606], [0.336, 3.074, 17.937], [4.561, 5.826, 16.512], [7.19, 0.427, 23.039], [2.06, 5.671, 19.144], [7.186, 9.673, 21.452], [9.038, 5.821, 19.619], [5.422, 3.29, 19.893], [1.943, 3.21, 19.873], [5.438, 6.834, 23.47], [5.196, 9.957, 15.505], [3.689, 0.426, 23.038], [0.153, 9.877, 19.389], [7.172, 9.958, 19.405], [7.582, 7.801, 14.51], [1.938, 8.264, 21.935], [8.938, 3.018, 21.955], [8.936, 4.392, 23.424], [1.939, 1.577, 23.474], [7.069, 4.49, 19.328], [5.438, 8.264, 21.935], [5.568, 7.224, 17.989], [8.936, 2.366, 17.68], [3.727, 4.299, 19.352], [8.844, 7.234, 18.2], [1.779, 7.338, 18.066], [3.882, 9.857, 19.076], [7.187, 5.684, 23.049], [3.687, 5.684, 23.049], [8.959, 0.556, 18.855], [8.937, 6.833, 23.47], [5.436, 9.638, 23.402], [5.491, 8.481, 19.748], [1.936, 4.392, 23.424], [5.439, 3.016, 21.956], [3.068, 6.053, 14.007], [1.728, 7.631, 16.026], [1.9, 0.452, 18.854], [0.188, 5.683, 23.048], [0.613, 5.291, 15.138], [3.686, 4.424, 21.47], [0.189, 0.427, 23.038], [7.221, 5.967, 17.859], [8.995, 8.585, 19.858], [5.196, 5.686, 19.262], [0.187, 4.425, 21.468], [5.438, 4.392, 23.423], [7.188, 4.426, 21.469], [3.639, 8.009, 18.065], [0.188, 1.902, 21.659], [8.941, 9.636, 23.403], [1.937, 6.833, 23.468], [8.922, 6.764, 15.973], [3.688, 7.148, 21.653], [0.187, 7.147, 21.651], [8.938, 8.263, 21.935], [7.285, 8.575, 17.964], [8.957, 3.286, 19.72], [1.94, 3.016, 21.955], [8.939, 1.576, 23.477], [7.188, 7.147, 21.652], [7.19, 1.902, 21.66], [6.226, 6.172, 14.322], [5.525, 0.469, 19.32], [0.222, 4.547, 19.387], [5.441, 1.576, 23.477], [1.939, 9.639, 23.403], [7.133, 3.13, 17.841], [1.765, 8.518, 19.773], [3.683, 9.672, 21.45], [6.75, 0.764, 15.572], [4.506, 9.188, 12.731], [9.27, 1.236, 16.048], [1.983, 2.101, 17.837], [0.048, 5.86, 17.619], [9.0, 4.076, 16.27], [0.699, 9.943, 15.522], [4.161, 10.349, 17.138], [3.939, 8.471, 14.394], [1.763, 1.589, 16.188], [2.761, 6.687, 11.25], [4.666, 6.758, 14.985], [1.482, 6.851, 14.416], [0.064, 8.609, 17.827], [2.616, 3.587, 14.926], [6.518, 4.016, 15.613], [4.254, 0.369, 13.94], [3.084, 4.387, 11.214], [5.811, 8.046, 16.049], [8.571, 1.094, 13.504]]}, "run_times": ["melt and quench of 2 cells with the learned potential PET-MAD, 64 runs (164 atoms): 2,207 to 5,026 s each on 4 vCPUs (AMD EPYC, Intel Xeon).", "r²SCAN relaxation, 128 runs (164 atoms): 118 to 1,129 s each on 16 vCPUs (AMD EPYC, Intel Xeon).", "HSE06 single point, 4 runs (164 atoms): 443 to 894 s each on 16 vCPUs (AMD EPYC, Intel Xeon)."]}